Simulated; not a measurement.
{"formula": "BaP", "space_group": "P-62m", "property": "band gap", "method": {"name": "HSE06, without phonons or spin–orbit coupling, but for the values that name the coupling", "program": "dft", "known_error": "In our tests on 150 semiconductors to which it gave 1 to 4 eV, HSE06 missed the measured gap by 0.3 eV on average, and was up to about 1 eV too narrow in ionic ones."}, "structure": {"cell": {"a": 8.471, "c": 6.382}, "sites": [["Ba", "3f", 0.3006, 0, 0], ["Ba", "3g", 0.6375, 0, 0.5], ["P", "2e", 0, 0, 0.3252], ["P", "4h", "1/3", "2/3", 0.1799]], "relaxed_in": "r²SCAN+rVV10", "starting_structure": "a calculated one from the Open Quantum Materials Database"}, "values": {"band_gap_eV": 1.28, "gap_type": "indirect, but nearly direct", "valence_top_at": "Γ", "conduction_bottom_at": "A", "least_direct_gap_eV": 1.31, "least_direct_gap_at": "A", "band_gap_with_spin_orbit_eV": 1.25}, "ground_state": {"method": "r²SCAN+rVV10", "program": "dft", "energy_above_hull_meV_per_atom": 3, "band_gap_eV": 0.84, "magnetic_order": "none"}, "notes_on_the_results": {"notes": ["The gap with spin–orbit coupling is HSE06's, less the 0.03 eV that the coupling takes from the gap in r²SCAN on this structure."]}, "run_times": {"this_property": ["HSE06 single point with band energies (12 atoms, 80 k-points, bands at 5 k-points): 43 s on 16 vCPUs (AMD EPYC).", "r²SCAN single point, 2 runs (12 atoms): 15 s (36 k-points) and 22 s (150 k-points) on 4 vCPUs (AMD EPYC).", "r²SCAN single point with band energies (12 atoms, 80 k-points, bands at 64 k-points): 13 s on 16 vCPUs (AMD EPYC).", "r²SCAN single point with band energies, 2 runs (12 atoms, 80 k-points): 16 s (bands at 11 k-points) and 20 s (bands at 14 k-points) on 4 vCPUs (AMD EPYC).", "r²SCAN+SOC single point with band energies (12 atoms, 80 k-points, with a search for the band edges over many further k-points): 43 s on 16 vCPUs (AMD EPYC).", "Together these used 31 vCPU-minutes.", "Of these, the runs added for a study of the band edges with spin–orbit coupling (methods run: r²SCAN, r²SCAN+SOC) used 20 vCPU-minutes.", "A calculation may also rest on runs that weren't added for it."]}}